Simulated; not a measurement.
{"property": "migration barrier of a dopant or an impurity", "host": "GaAs", "host_structure": "zinc-blende", "guest": "P", "defect": "interstitial P", "charge": 1, "unpaired_electrons": 0, "choice_of_charge": "A rough first look in r²SCAN tried the charges +3, +1, 0 and −1. This one was taken as the lowest of those over part of the gap. It needn't be the stable one at a given Fermi level.", "definition": "The highest point of the lowest path that was found on which the guest can travel without end in at least one direction, counted from the defect's lowest form (a form is a relaxed local minimum), at a fixed charge and spin. As for diffusion in equilibrium, the path needn't pass through that form, though a guest that starts there has to get out of it first. The guest may take a host atom's site while that atom stays beside it (within 3.3 Å for the lowest form, unless the path has a lower one, and about 4.7 Å on the way, or 0.3 Å more in the larger cell). It leaves out the energy to form the defect, and any trapping at others.", "method": "Plane-wave PAW DFT in our DFT code, on the host's r²SCAN lattice, with the supercell fixed and all atoms free. Forms were relaxed from many starts and joined by climbing-image elastic bands, in r²SCAN at 420 eV, in 64 sites with 2×2×2 k-points. The search then went on from its low forms and hops in 216 sites with one mean-value k-point. In all it took 121 relaxations and 83 bands in r²SCAN. r²SCAN's barrier is from single points on the deciding structures, at 520 eV with 2×2×2 k-points. HSE06's adds to each of those the change from r²SCAN to HSE06 in the 64-site cell, where both relaxed the forms and the bands. HSE06 had no search of its own. The barrier has no spin polarisation. Single points at 420 eV, with the searches' k-points, then tested the lowest form and the highest saddle against r²SCAN's triplet and, if that lay under 2.5 eV above, against a start with opposite spins. Warnings about magnetism can come from those. A charged cell has a uniform background, and no correction, which would nearly cancel in a barrier. There is no zero-point, thermal, spin–orbit or added dispersion term.", "known_errors": "Against measured barriers of interstitials, r²SCAN missed 13 in covalent semiconductors, mostly silicon, by 0.11 eV on average (at worst 0.75 too low); 5 of H, Li and He in TiO₂, SnO₂ and In₂O₃ by 0.42 eV on average (at worst 1.15 too low); and 10 loosely measured ones, most in nitrides, by 0.43 eV on average (at worst 1.15 too low). HSE06 did about as well. None was of a halogen or in HfO₂, ZrO₂ or Al₂O₃, and a measured barrier can include trapping or be along a harder direction. The search can miss a lower form or path. A second one, with other random starts and twice the effort, moved 3 of 97 barriers by over 0.1 eV. VASP, on the same structures, came within 0.02 eV of 18 r²SCAN barriers of closed-shell defects in hosts with a gap, on average, and 0.11 at worst.", "migration_barrier_eV": {"r2SCAN": 0.65, "HSE06": 0.72}, "r2SCAN_barrier_is_for_travel": "in all three dimensions", "directions": {"about": "These are r²SCAN's as relaxed, and those by extent count from form A. Directions and planes are in the conventional cell, and stand for their equivalents, which together may span more dimensions than one path does. All but the lowest had a lighter search, and so are upper bounds.", "r2SCAN_barriers_by_extent_of_travel_eV": {"in all three dimensions": 0.67}}, "path": {"about": "Structures and energies here are r²SCAN's as relaxed, before the final single points, and energies count from form A. A letter stands for all of a form's copies by symmetry, and a hop may be taken either way. Up to five of the lowest forms are listed, with those on the path. Other atoms than those named may lie well off their sites.", "forms": {"A": {"r2SCAN_energy_eV": 0.0, "is": "P between the sites. Nearest to the guest are 1 Ga at 2.23 Å and 2 As at 2.33 Å."}, "B": {"r2SCAN_energy_eV": 0.13, "is": "P 0.4 Å from a site of As, with a displaced As atom 2.3 Å from it. Nearest to the guest are 1 As at 2.32 Å and 3 Ga at 2.36 to 2.44 Å."}, "C": {"r2SCAN_energy_eV": 0.64, "is": "P between the sites, with a displaced As atom 2.2 Å from it. Nearest to the guest are 1 As at 2.19 Å, 1 Ga at 2.34 Å and 2 Ga at 2.59 to 2.61 Å."}}, "hops": [{"hop": 1, "between": ["A", "B"], "largest_moves": "P by 2.1 Å and As by 2.1 Å", "r2SCAN_energies_along_it_eV": [0.02, 0.15, 0.46, 0.56, 0.67, 0.65, 0.63, 0.58, 0.29, 0.14], "is_the_highest": true}, {"hop": 2, "between": ["B", "B"], "largest_moves": "As by 1.4 Å and P by 0.6 Å", "r2SCAN_energies_along_it_eV": [0.13, 0.36, 0.56, 0.6, 0.56, 0.37, 0.13]}, {"hop": 3, "between": ["A", "A"], "largest_moves": "P by 1.5 Å", "r2SCAN_energies_along_it_eV": [0.02, 0.31, 0.54, 0.45, 0.16, 0.02]}], "a_sequence_of_hops_that_repeats": [1, 2, 1, 3], "at_the_highest_saddle": "Nearest to the guest are 1 As at 2.18 Å, 1 Ga at 2.31 Å and 1 Ga at 2.60 Å."}, "r2SCAN_as_relaxed_by_sites_in_the_supercell_eV": {"64": 0.61, "216": 0.67, "64, for the larger cell's form and saddle": 0.61}, "structures": {"about": "The cells are the host's r²SCAN ones. The atoms are those within 4.5 Å of the guest, in Å from it, as r²SCAN relaxed them. The saddle needn't lie beside the lowest form.", "space_group": "F-43m (216)", "conventional_cell_ang": [[5.667, 0.0, 0.0], [0.0, 5.667, 0.0], [0.0, 0.0, 5.667]], "supercell_ang": [[0.0, 0.0, 17.001], [17.001, 0.0, 0.0], [0.0, 17.001, 0.0]], "lowest_form": ["P 0.00 0.00 0.00", "Ga 0.51 0.52 -2.10", "As 2.09 -0.88 0.52", "As -0.88 2.09 0.52", "Ga 0.58 -2.36 1.80", "Ga -2.36 0.59 1.80", "Ga -2.19 -2.19 -1.19", "As -0.85 -0.85 3.13", "As -1.02 -1.01 -3.05", "As -0.81 -3.64 0.23", "As -3.65 -0.80 0.23", "Ga 3.51 0.66 1.77", "Ga 0.66 3.51 1.77", "As 2.10 2.10 -2.81", "Ga 3.37 -2.20 -1.23", "Ga -2.20 3.37 -1.23", "As 2.02 2.02 3.14"], "highest_saddle": ["P 0.00 0.00 0.00", "As -1.70 -0.02 1.36", "Ga 0.74 -2.05 -0.78", "Ga 0.64 1.09 2.27", "Ga -2.54 1.20 -0.78", "As 2.05 -0.52 -2.22", "As 2.00 2.42 0.72", "As -0.90 2.40 -2.13", "Ga 3.36 0.92 -0.71", "Ga 0.53 0.92 -3.52", "Ga 0.49 3.80 -0.67", "As 1.99 -3.39 0.78", "As -0.90 -3.31 -2.07", "Ga -2.51 -2.07 2.36", "As 1.92 -0.50 3.59", "As -3.76 -0.48 -2.07", "Ga 3.36 -1.90 2.16", "As -0.97 2.38 3.62"]}, "warnings_in_any_run_including_those_set_aside": {"cutoff_below_recommended": "The cutoff of 420 eV is below the recommended 500 eV.", "lost_moment": "An atom or the cell lost its initial magnetic moment.", "changed_spin": "The magnetic moment of an atom or the cell changed by 0.2 Bohr magnetons between two SCF runs.", "barrier_in_doubt": "The path is highest at an end point, so it has no barrier, to the accuracy of force_tolerance.", "neb_end_point": "The last end point has a residual force of 0.09 eV/Å, so the barrier from this end point is underestimated."}, "run_times": ["a first look at one charge, with several r²SCAN relaxations side by side, in our DFT code (65 atoms): 1,152 s on 16 vCPUs (AMD EPYC).", "a stretch of the search, which is many r²SCAN relaxations and elastic bands, in our DFT code, 7 runs (65 atoms): 442 to 6,464 s each on 16 vCPUs (AMD EPYC).", "r²SCAN single point, in our DFT code, 2 runs (65 atoms): 68 to 76 s each on 16 vCPUs (AMD EPYC).", "a stretch of the search, which is many r²SCAN relaxations and elastic bands, in our DFT code, 4 runs (217 atoms): 4,126 to 7,322 s each on 32 vCPUs (AMD EPYC).", "r²SCAN single point, at the higher cutoff and on the finer mesh, in our DFT code, 9 runs (217 atoms): 542 to 782 s each on 16 vCPUs (AMD EPYC).", "relaxations in r²SCAN and then in HSE06, in our DFT code, 2 runs (65 atoms): 446 to 457 s each on 16 vCPUs (AMD EPYC).", "elastic bands in r²SCAN and then in HSE06, with their ends' relaxations, in our DFT code, 7 runs (65 atoms): 1,250 to 3,706 s each on 16 vCPUs (AMD EPYC).", "HSE06 single point, in our DFT code (65 atoms): 249 s on 16 vCPUs (AMD EPYC).", "r²SCAN single points that test a closed shell against spin-polarised states, in our DFT code (217 atoms): 744 s on 32 vCPUs (AMD EPYC).", "r²SCAN and HSE06 single points that test a closed shell against spin-polarised states, in our DFT code, 2 runs (65 atoms): 2,201 to 2,502 s each on 16 vCPUs (AMD EPYC)."]}